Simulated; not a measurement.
{"formula": "SmRh2B2C", "space_group": "I4/mmm", "property": "optical response and colour of a metal", "method": {"name": "r²SCAN", "program": "our DFT code", "known_error": "In our tests on 21 metals, its reflectance near 633 nm missed the measured one by 4 percentage points in the median, but by 19 to 28 in copper, TiN and AuAl₂, and in an earlier test by 38 in VN."}, "notes": ["The spectrum is that of independent particles, without local fields or spin–orbit coupling. The free electrons' damping isn't calculated, but taken as 0.1 eV. The transitions between bands are smeared by 0.1 eV, and their lifetimes, which would smooth peaks and dips, are left out.", "A reflectance is a flat surface's at normal incidence, and the colour is that of its mirror reflection in daylight. They and ε are means over polarisations. The film is free-standing and has that mean ε, and the sunlight is AM1.5G. The sphere is far smaller than the wavelength, and a value for a range is a mean over photon energy.", "The 4f electrons of Sm are held in the core, so every transition from or to them is missing.", "The lowest plasmon is taken as the first energy at which ε₁ rises through zero with an ε₂ under 2, or under 5 if that zero is sharp. The strongest peak of energy loss can lie far higher. Over 8 eV ε₁ often grazes zero, so the plasmon can be many eV wide, and another zero could have counted. Its energy hasn't been tested against measurement.", "The remaining notes are on the crystal's structure and ground state.", "Sm is calculated as trivalent, with its 4f electrons held in the core, so their moment and levels are left out. Its PAW file is pslibrary's, regenerated with an added f projector that was set by agreement with VASP."], "structure": {"cell": {"a": 3.815, "c": 10.283}, "sites": [["Sm", "2a", 0, 0, 0], ["Rh", "4d", 0, 0.5, 0.25], ["B", "4e", 0, 0, 0.3545], ["C", "2b", 0, 0, 0.5]], "relaxed_in": "r²SCAN", "starting_structure": "a calculated one from the Materials Project"}, "values": {"unscreened_plasma_energy_of_free_electrons_eV": 4.68, "least_unscreened_plasma_energy_over_polarisations_eV": 4.36, "polarisation_of_plasmon_and_onset": "none, as they are those of the mean ε", "lowest_plasmon_eV": 14.61, "interband_onset_eV": null, "reflectance_percent": {"450 nm": 52, "550 nm": 49, "633 nm": 48, "650 nm": 48}, "permittivity_at_633_nm": {"ε1": 3.9, "ε2": 17}, "interband_ε2": {"0.5 eV": 25, "0.75 eV": 27, "1 eV": 23, "1.25 eV": 21, "1.5 eV": 18, "2 eV": 17, "3 eV": 15, "5 eV": 7.2}, "colour_CIELAB": {"L*": 75, "a*": 0, "b*": -3, "C*": 3}, "sunlight_absorbed_by_an_opaque_piece_percent": 46, "daylight_through_a_10_nm_film_percent": 25, "width_of_hyperbolic_range_eV": 0.0, "absorption_of_a_small_sphere_in_water_um2_per_um3": {"400 to 700 nm": 15, "700 to 1350 nm": 6.8}, "mean_interband_ε2_from_800_to_2500_nm": 23}, "ground_state": {"method": "r²SCAN", "program": "our DFT code", "energy_above_hull_meV_per_atom": 0, "magnetic_order_without_4f_moments": "none"}, "notes_on_the_results": {"notes": ["The free electrons' plasma energy is 4.68 eV (4.8 across c and 4.4 along c). The mean ε₁ first rises through zero at 1.38 eV, but with an ε₂ of 21 that is too damped to count as a plasmon. The lowest zero that is sharp, or has little loss, is the plasmon at 14.61 eV.", "The mean ε₂ of the transitions between bands is already over 1 at 0.3 eV, the lowest energy that is looked at, so no onset is given. A clear window, in which it stays under 1 just above the plasmon, is looked for only where the plasmon lies under 5 eV.", "At 633 nm, depending on the polarisation, it reflects 47% across c and 50% along c, a contrast of 2 points by the unrounded values.", "The absorption of a small sphere of it in water has no strong, clear peak between 0.5 and 5 eV, but rises to 52 μm² per μm³ by 5 eV. The sphere's plasmon needs ε₁ near −3.5 and a small ε₂.", "From 3.27 eV to 5.00 eV, ε₁ is negative for one polarisation and positive for another, and that is the widest of several such stretches. But to count as hyperbolic it has to be larger in size than ε₂ in both, and no such range is 0.05 eV wide. Within that stretch it comes nearest at 4.36 eV, where ε is 3.4 + 6.8i across c and −2.8 + 5.6i along c."]}, "run_times": {"this_property": ["Our DFT code, r²SCAN single point with independent-particle optics (6 atoms, 864 k-points, 40 empty bands): 5.1 min on 4 vCPUs (Intel Xeon)."]}}